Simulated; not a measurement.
{"formula": "Ba4Y2Cu7O15", "space_group": "Cmmm", "property": "orbital make-up of the electronic states", "method": {"name": "r²SCAN, with Löwdin's projections of the states", "program": "our DFT code", "known_error": "In our tests on 61 crystals, our DFT code and VASP agreed within 0.05 eV on a centre and 1 point on a share nine times in ten, but another choice of orbitals often changes a share by 10 to 60% of itself, and typically moves a centre by 0.1 eV, or by 0.3 for an early metal's d and 0.7 for a metal's p."}, "notes": ["Our DFT code projects the states on free atoms' orbitals, made orthogonal by Löwdin's method, and our own script averages over energy, so counts and shares are approximate.", "A shell's centre is the mean energy of the middle 80% of its filled states, over all its element's atoms, and its marks are the means around their 10% and 90% points. Its count includes its share of the bonds, so a formally empty shell has one too.", "What a shell has below the lowest energy that is counted, as in the 2s bands of N, O and F, is left out, so its count can be short.", "Energies are from the Fermi level, and states are counted down to −12 eV, or −17 for Ba 5p. A shell may have gaps between its marks, so its centre is a mean and needn't be a level. Weight in a distant band can pull a mark far out, and the centre too.", "Densities of states are of both spins, and are converged to about 5%, except beside narrow peaks and in dips. Those at the Fermi level are averaged over about 0.1 eV, so beside a steep edge they take in its tail.", "The rest of the states lies in shells that aren't named, such as most elements' outer s, or in no orbital, as between the atoms. Most metals' empty p shells aren't projected on, so their neighbours' counts and shares take in part of that weight.", "The empty d shell of Ba is projected on for the shares, and not for the counts.", "The d shells of Ba and Y are wide enough to take in part of the neighbours' states, so their weight in the filled states and at the Fermi level can be too high.", "These states are calculated without spin–orbit coupling, which would split Ba 5p.", "The remaining notes are on the crystal's structure and ground state.", "Without a U, r²SCAN can turn an insulating oxide or halide with moments into a metal.", "r²SCAN can give a metal moments that are too large, or that the real one lacks, and can choose the wrong order."], "values": {"filled_shells": {"Ba 5p": {"electrons_per_atom": 5.9, "centre_eV": -11.13, "lower_mark_eV": -11.5, "upper_mark_eV": -9.7}, "Y 4d": {"electrons_per_atom": 1.2, "centre_eV": -3.67, "lower_mark_eV": -5.9, "upper_mark_eV": -1.6}, "Cu 3d": {"electrons_per_atom": 9.2, "centre_eV": -2.8, "lower_mark_eV": -5.0, "upper_mark_eV": -1.0}, "O 2p": {"electrons_per_atom": 5.1, "centre_eV": -2.95, "lower_mark_eV": -5.6, "upper_mark_eV": -0.8}}, "states_at_the_fermi_level_per_eV_per_atom": 0.18, "mean_states_per_eV_per_atom_in_ranges_from_the_fermi_level": {"−1.5 to 0 eV": 0.86, "−0.3 to 0 eV": 0.27, "0 to 0.3 eV": 0.11, "0 to 1.5 eV": 0.15}, "shares_at_the_fermi_level_percent": {"O 2p": 50, "Cu 3d": 41, "Ba 5d": 1, "the rest": 8}, "states_at_the_fermi_level_per_eV_per_atom_of_its_element": {"Ba 5d": 0.013, "Y 4d": 0.008, "Cu 3d": 0.29, "O 2p": 0.16}}, "structure": {"cell": {"a": 3.86, "b": 50.387, "c": 3.837}, "sites": [["Ba", "4i", 0, 0.0419, 0], ["Ba", "4i", 0, 0.1881, 0], ["Y", "4i", 0, 0.1152, 0], ["Cu", "2c", 0.5, 0, 0.5], ["Cu", "4j", 0, 0.27, 0.5], ["Cu", "4j", 0, 0.3518, 0.5], ["Cu", "4j", 0, 0.4182, 0.5], ["O", "2d", 0, 0, 0.5], ["O", "4i", 0, 0.3563, 0], ["O", "4i", 0, 0.4128, 0], ["O", "4j", 0, 0.0873, 0.5], ["O", "4j", 0, 0.1438, 0.5], ["O", "4j", 0, 0.2329, 0.5], ["O", "4j", 0, 0.3061, 0.5], ["O", "4j", 0, 0.4632, 0.5]], "relaxed_in": "r²SCAN", "starting_structure": "a calculated one from the Materials Project"}, "ground_state": {"method": "r²SCAN", "program": "our DFT code", "energy_above_hull_meV_per_atom": 4, "magnetic_order": "antiferromagnetic"}, "notes_on_the_results": {"notes": ["Within 1.5 eV of the Fermi level the density of states, per eV and atom and averaged over about 0.1 eV, is highest (1.44) at −1.25 eV. It stays above half of that from −2.93 to −0.68 eV, which reaches beyond those 1.5 eV. Within 1.5 eV of the Fermi level it is lowest (0.083) at +0.30 eV."]}, "run_times": {"this_property": ["Our DFT code, r²SCAN single point with density of states, 2 runs (56 atoms, 147 k-points, 432-point k-mesh for the density of states, spin-polarised): 13 min each on 16 vCPUs (Intel Xeon).", "Of these, the runs added for the analysis of the shells (methods run: r²SCAN) used 3.6 vCPU-hours.", "Of these, the runs added for the analysis of the Fermi level (methods run: r²SCAN) used 3.5 vCPU-hours.", "A calculation may also rest on runs that weren't added for it."]}}